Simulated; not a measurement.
{"formula": "AgGaSiSe4", "space_group": "I-4", "property": "point defect", "of": {"defect": "Ga on Ag's site"}, "method": {"name": "r²SCAN+rVV10 supercell at one k-point, searched from several starting structures in PBEsol, corrected for its size, and set against HSE06's band edges", "program": "VASP 6.6.1, with our DFT code for the band edges and the permittivity, and pydefect 0.10.1 for the correction"}, "notes": ["Charges from +2 to 0 were calculated, in a supercell of 56 atoms whose images lie 11.5 Å apart. There, at one mean-value k-point, away from Γ, VASP relaxed eleven defect structures with PBEsol, and then, with r²SCAN+rVV10, the best at each charge that the defect held. A relaxation stops, often at its first step in the second functional, once it is predicted to gain under 4 meV more in the first or 8 meV in the second, and that gain is counted. One that runs out of steps may have up to 50 meV left. The size correction (after Kumagai and Oba) uses a static permittivity of 9.3 to 10.0 by axis.", "The remaining notes are on the crystal's structure and ground state.", "r²SCAN+rVV10 puts Cu's and Ag's filled d levels too high, so such a compound's gap is typically 0.6 to 1.1 eV too narrow, and can close."], "caution": "Some of these results are doubtful; see the notes after them.", "structure": {"cell": {"a": 5.749, "c": 10.253}, "sites": [["Ag", "2a", 0, 0, 0], ["Ga", "2c", 0, 0.5, 0.25], ["Si", "2b", 0, 0, 0.5], ["Se", "8g", 0.2146, 0.2336, 0.6346]], "relaxed_in": "r²SCAN+rVV10", "starting_structure": "a guess, made by putting other elements into a structure that a learned potential had relaxed, and scaling its cell"}, "values": {"host_band_gap_eV": 2.64, "stable_charges": [2, 1, 0], "further_charges_may_be_stable": true, "transition_levels": [{"charges": "+2/+1", "above_valence_band_eV": 1.29, "below_conduction_band_eV": 1.35}, {"charges": "+1/0", "above_valence_band_eV": 1.44, "below_conduction_band_eV": 1.2}], "formation_energy_with_fermi_level_at_valence_band_top_eV": {"+2": -1.05, "+1": 0.24, "0": 1.69}, "formation_energy_with_fermi_level_in_mid_gap_eV": 1.57, "growth_for_these_energies": {"favours_the_defect": "most", "chemical_potentials_from_elements_at_0_K_eV": {"Ga": -0.6, "Ag": 0.0}, "in_equilibrium_with": ["elemental Si", "solid SiSe₂ (structure by analogy)", "solid Ga₂Se₃ from the Materials Project"]}, "opposite_growth": {"chemical_potentials_from_elements_at_0_K_eV": {"Ga": -1.85, "Ag": -0.24}, "in_equilibrium_with": ["solid SiSe₂ (structure by analogy)", "solid AgSe₂ (structure by analogy)", "solid Ag₈SiSe₆ from Alexandria"], "adds_to_formation_energy_eV": 1.02}, "unpaired_electrons": {"+2": 0, "+1": 1, "0": 0}, "capture_of_a_carrier": {"charge_before": 2, "captures": "electron", "zero_phonon_line_eV": 1.35, "relaxation_energy_eV": 0.45, "mean_phonon_energy_meV": 21, "huang_rhys_factor": 21.1, "classical_barrier_to_nonradiative_capture_eV": 0.45, "emission_peak_if_radiative_eV": 0.9, "emission_width_at_300_K_eV": 0.37}}, "ground_state": {"method": "r²SCAN+rVV10", "program": "our DFT code", "energy_above_hull_meV_per_atom": 0, "magnetic_order": "none"}, "notes_on_the_results": {"notes": ["Aligned by the mean electrostatic potential, HSE06's valence-band top lies 0.38 eV below r²SCAN+rVV10's, and its conduction-band bottom 0.24 eV above r²SCAN+rVV10's, whose gap is 2.02 eV with the supercell's settings. Unless it is said below, a deep level stays put while those edges move, so its depth changes by that edge's shift.", "At a charge of +2, it has 4 Se at 2.48 Å, where Ag had 4 Se at 2.63 Å. At a charge of +1, with one unpaired electron and 37% of the atoms' spin on one Ga, it has 4 Se at 2.62 to 2.65 Å, where Ag had 4 Se at 2.63 Å. At a charge of 0, it has 4 Se at 2.71 to 2.89 Å, where Ag had 4 Se at 2.63 Å, and lies 0.6 Å off the site.", "At a charge of +2 the defect can capture an electron from the conduction-band bottom, which frees 1.35 eV. The atoms then move, by 5.1 amu^½ Å in mass-weighted distance, and give 0.45 eV to phonons, so the emission peaks at 0.90 eV. Of that relaxation, 0.07 eV is the correction for the cell's size, mostly for the ions' polarisation beyond it. The motion and its forces are only those within the cell. By the forces that set off that motion, the phonons' mean energy is 21 meV, and so the Huang–Rhys factor is 21. That makes the band 0.23 eV wide at half its height in the cold, and 0.37 eV at 300 K. The two states' parabolas cross 0.45 eV up, which is the classical barrier to capture without light. Any error in HSE06's gap passes into these energies. Stiff modes rule the phonons' mean energy, so the Huang–Rhys factor is a lower bound. In our tests in GaN, this method's emission peaks were 0.15 to 0.9 eV too low.", "No run was made at a negative charge, since the search stops where PBEsol shows no level of the defect's own for more electrons, so such a state isn't ruled out.", "With the Fermi level less than 0.52 eV above the valence-band top its energy is below zero, so it would form until it had pushed the Fermi level back.", "The charge +1 is stable by only 0.07 eV, which is within this method's error, so it may not be stable at all. Only the nearest neighbours are listed, so longer bonds may be left out. HSE06 often makes so wide a gap too narrow, by a few tenths of an eV or, in the widest, by over 2 eV, so levels may lie further from one edge or both than is given, and one just inside the true gap may be missed. The edges' error also passes into the formation energies of charged states, and of those with a shallow or localised carrier."], "on_the_method": {"known_error": "This sort of defect wasn't checked systematically, but donors' levels deeper than 0.1 eV were 0.4 eV from measured ones on average, and anion vacancies' 0.6 eV; formation energies were 0.5 eV off for Schottky and Frenkel pairs, nearly all in halides, and a like calculation of neutral oxygen vacancies was 0.8 eV off."}}, "run_times": {"this_property": ["Our DFT code, r²SCAN single point, 2 runs (7 atoms): 9 s (4×4×4 k-mesh) and 13 s (245 k-points) on 4 vCPUs (AMD EPYC).", "Our DFT code, r²SCAN single point with band energies, 2 runs (7 atoms, 4×4×4 k-mesh): 8 s (bands at 13 k-points) and 14 s (bands at 63 k-points) on 4 vCPUs (AMD EPYC).", "Our DFT code, HSE06 single point with band energies (7 atoms, 4×4×4 k-mesh, bands at 3 k-points): 2.2 min on 16 vCPUs (Intel Xeon).", "Our DFT code, r²SCAN single point with band energies (7 atoms, 5×5×5 k-mesh, bands at 4 k-points): 14 s on 4 vCPUs (Intel Xeon).", "Our DFT code, r²SCAN DFPT Γ-point phonons, permittivity and Born charges with their ground state (7 atoms, 5×5×5 k-mesh, further k-points of its own for the field's response): 51 s on 16 vCPUs (Intel Xeon).", "pydefect, finite-size charge corrections, 10 runs: 2 to 3 s each on 4 vCPUs, summing to 21 s.", "Its runs, timed or not, include those on the perfect crystal, and any on an element, but not those behind its hull of competing phases."]}}